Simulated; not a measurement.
{"formula": "WCo3Al2", "space_group": "P4/mmm", "property": "magnetic ground state among collinear orders", "method": {"name": "r²SCAN", "program": "dft", "known_error": "On metals of V to Ni other than oxides and halides in our tests, it told rightly whether a magnet has a net moment or is an antiferromagnet in 82 of 96, made strong magnets' net moments 14% too large on average, and gave moments to 13 of 22 that have no magnetic order. Its competing phases and elements may have used any of our builds. Put on one zero, their energies agreed within 0.13 meV per atom in nine of ten, but about one magnetic run in fifty ended in another state."}, "notes": ["The moments are spins alone, and a site's is that within a sphere whose radius is about 0.4 of its atom's shortest bond.", "A label such as Co1 counts that element's sites, in the structure's order.", "The values with spin–orbit coupling rest on a further run, with no atom moved and the spins started along c. All the others leave it out.", "r²SCAN puts the magnetic metals Cr, Fe and Co too low in energy beside many of their compounds, so one that has been made can seem unstable, most of all where that element is among its competing phases.", "Plain r²SCAN's moments in the antiferromagnetic metals that we tested were about right where the measured ones are large, but 1 to 2 μB too high where those are about 2 μB or less. Plain r²SCAN also gives moments, small or large, to many metals that have no magnetic order."], "caution": "Some of these results are doubtful; see the notes after them.", "values": {"magnetic_order": "antiferromagnetic", "kind_of_order_is_decided_in_this_method": true, "net_moment_μB_per_formula_unit": 0.0, "site_moments_μB": {"Co1": [0.53, -0.53], "Co2": [1.21, -1.21]}, "with_spin_orbit": {"sizes_of_spin_moments_μB": {"Co": {"from": 0.53, "to": 1.21}}}, "without_it_on_the_same_k_points": {"sizes_of_spin_moments_μB": {"Co": {"from": 0.53, "to": 1.21}}}, "list_of_orders": [{"order": "the ground state's order (spins opposed in all of the Co1–Co1 pairs at 2.78 Å and all of the Co2–Co2 pairs at 3.45 Å)", "energy_meV_per_magnetic_atom": -71}, {"order": "spins opposed in half of the Co1–Co1 pairs at 2.78 Å and all of the Co2–Co2 pairs at 3.45 Å", "energy_meV_per_magnetic_atom": -53}, {"order": "spins opposed in all of the Co1–Co1 pairs at 2.78 Å and none of the Co2–Co2 pairs at 3.45 Å", "energy_meV_per_magnetic_atom": -51}, {"order": "parallel spins (0.4 μB on only 2/3 of the Co)", "energy_meV_per_magnetic_atom": 0}]}, "structure": {"cell": {"a": 2.778, "c": 9.364}, "sites": [["W", "1a", 0, 0, 0], ["Co", "1d", 0.5, 0.5, 0.5], ["Co", "2h", 0.5, 0.5, 0.1843], ["Al", "2g", 0, 0, 0.3453]], "relaxed_in": "r²SCAN", "starting_structure": "a calculated one from the Alexandria database"}, "ground_state": {"method": "r²SCAN", "program": "dft", "energy_above_hull_meV_per_atom": 48}, "notes_on_the_results": {"notes": ["By their coarse meshes of k-points, the list's energies can be several meV off.", "Spins are opposed in all of the Co1–Co1 pairs at 2.78 Å and in all of the Co2–Co2 pairs at 2.78 Å.", "This is the lowest state found from 21 collinear starts. The list's distances and energies, per Co, are from rougher runs with fewer k-points, on one structure close to the final one. With the two compared states relaxed and with the full k-points, this state lies 56 meV per Co below the state without moments. The list leaves out further states, from +0.2 up."]}}